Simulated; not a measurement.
{"step": "Ti(N(CH3)2)(NH)* → Ti(NH)* + N(CH3)2*", "face": "TiN(100)", "about": "Part of a network of reactions for the thermal atomic layer deposition of TiN on itself. The slab was cut from the crystal at rev-vdW-DF2's lattice (a = 4.230 Å), and is 6.4 Å thick, with its lowest 50% of atoms held and N and Ti outermost. In rev-vdW-DF2 it had the lowest surface energy of 6 endings with the film's own formula, of 6 low-index faces that aren't polar, each in its smallest cell. In rev-vdW-DF2's tests of this slab with Cl, CO and an adatom, a finer k-mesh than the energies' moved an energy of adsorption by up to 0.03 eV (1.4%), a wider cell (where the site was the same) by 0.010 eV (0.5%), and more held layers by 0.12 eV (6.2%), where the percentages are of those energies' mean size. Its low work function can bring the program's warning of density in the vacuum, but 7.5 Å more vacuum moved the energies of NH₃, NH₂ and Br by under 0.001 eV (0.1% of their binding). Vibrations are taken on a rigid slab, so by the reduced mass the stretch of a bond to one of its N, other than H's, can be a quarter or more too low.", "method": "Plane-wave PAW DFT in our DFT code. rev-vdW-DF2 made the structures and vibrations, from starts that learned potentials proposed, and r²SCAN+rVV10, optB88-vdW and RPBE are single points on those structures. optB88-vdW is close kin to rev-vdW-DF2, so their agreement shows little, and RPBE has no dispersion, so it binds large fragments too weakly. A star marks what is adsorbed. Each fragment is alone in its cell on a clean face, where a film that grows is crowded and rough. Energies are electronic, with no zero-point energy unless they say so. The slab is Ti48N48, with its lowest 48 atoms held, in a cell of 1.07 nm² by 22.5 Å, with a dipole correction. Its k-mesh is 2×2 shifted for structures and 3×3 for energies, which are extrapolated from a Gaussian smearing of 0.2 eV. Each energy had a search for lower electronic states. rev-vdW-DF2's also tested for a magnet, and the other methods have spin only where it found one. Wavenumbers are with the slab held still, so by the reduced mass the stretch of a bond to one of its atoms is too low, by up to about half where that atom is much the lighter. Reactants and products are each at their lowest found, and apart, from runs that aren't among those timed here. Atoms count as bonded within 1.22 times the sum of their covalent radii plus 0.1 Å, and hollows of different stacking aren't told apart.", "search": "The learned potential PET-MAD began 18 scans and 40 guesses with the bonds half made, and refined the lowest, which it also tried at 24 other places. Another learned potential climbed from 32 copies of the lowest tops. DFT tried 3 of the lowest paths, and a lower one may exist. Moves between sites and conformers are taken to be faster than the step. One calculator jumped between all these structures, which is the likely cause of any warning on its trajectory's energy.", "known_errors": ["Against 15 barriers of small molecules on Ru, Rh, Ir and NiAl, derived from measurements (three are those of functionals that match molecular beams, one of them RPBE), the mean absolute error was 0.41 eV (46% of the mean size) in rev-vdW-DF2, 0.50 (55%) in r²SCAN+rVV10, 0.35 (39%) in optB88-vdW and 0.16 (18%) in RPBE. On average rev-vdW-DF2 put the 7 from the gas 0.56 eV (77%) too low, the 5 splittings on the surface 0.29 eV (31%) too low and the 3 recombinations 0.28 eV (22%) too high. In rev-vdW-DF2, 29 differences between them of over 0.2 eV (0.87 on average) were 58% off, and 86% had the right sign. So rev-vdW-DF2 missed our pass mark (0.2 eV and 25%, with differences under 50% off and 85% right in sign). RPBE met it. Trends between faces are barely tested. No measured case had a halogen, a precursor or a large ligand, or was on Mo or a silicide.", "In all 26 whole reactions that were checked against tabulated enthalpies (of metal halides, carbonyls and RuO₄), all four methods put the way from the gaseous precursor to the film too far uphill, by a mean 1.6 to 1.9 eV a molecule (47% to 57% of the mean size). Their spread doesn't show this error, and how it's shared among the steps is unknown.", "A random 162 steps were searched again on PET-MAD alone, about three times as hard and from another seed. In rev-vdW-DF2 its top was over 0.1 eV lower (about 14% of a typical barrier) in 24, and that much higher in 11. Only 10 of the lower ones were converged saddles that lead to the products, and those were at most 0.5 eV lower.", "As a test of the program alone, VASP made r²SCAN+rVV10 single points on the same structures for 1099 steps of smaller fragments without spin. Its barriers differed from our DFT code's by a mean 0.004 eV (0.6% of their mean size), and by at most 0.03."], "outcome": "The top is a saddle that was converged on DFT's forces, with a negative curvature along its mode. DFT relaxations from its two sides gave the structures before and after it. Those could stop at 0.05 eV/Å, so either may be a shelf and no true minimum.", "top_above_the_reactants_eV": {"rev-vdW-DF2": 1.68, "r²SCAN+rVV10": 1.79, "optB88-vdW": 1.68, "RPBE": 1.6, "range": "0.19 eV, 11% of their mean size (0.11 eV without RPBE)"}, "reaction_energy_eV": {"rev-vdW-DF2": 1.56, "r²SCAN+rVV10": 1.69, "optB88-vdW": 1.56, "RPBE": 1.4, "range": "0.29 eV, 19% of their mean size (0.13 eV without RPBE)", "signs": "agree"}, "rates": {"about": "By transition-state theory, at kT/h over the highest in free energy of the top and the two sides, with no tunnelling, diffusion or count of equivalent paths. Where two fragments meet, a constant is per site, and is to be multiplied by both coverages. The adsorbate's atoms vibrate harmonically on a rigid slab, with imaginary modes and those under 50 cm⁻¹ raised to that, which understates the entropy of what is loosely bound.", "°C": [200, 300, 400], "forward": {"rev-vdW-DF2_zero_point_change_to_the_top_eV": -0.08, "rev-vdW-DF2_prefactor_over_the_top_at_300_°C_per_s": "6.1e+12", "log10_rate_constant_per_s": {"rev-vdW-DF2": [-4.3, -1.2, 0.9], "r²SCAN+rVV10": [-5.4, -2.2, 0.0], "optB88-vdW": [-4.2, -1.2, 0.9], "RPBE": [-3.4, -0.6, 1.5], "range": [2.0, 1.6, 1.5], "range_without_RPBE": [1.2, 1.0, 0.9]}}, "backward": {"rev-vdW-DF2_zero_point_change_to_the_top_eV": -0.02, "rev-vdW-DF2_prefactor_over_the_top_at_300_°C_per_s": "6.4e+11", "log10_rate_constant_per_s": {"rev-vdW-DF2": [10.8, 11.0, 11.1], "r²SCAN+rVV10": [11.0, 11.1, 11.2], "optB88-vdW": [10.8, 11.0, 11.1], "RPBE": [10.0, 10.3, 10.5], "range": [1.0, 0.8, 0.7], "range_without_RPBE": [0.2, 0.1, 0.1]}}}, "in_rev-vdW-DF2": {"apart": {"Ti(N(CH3)2)(NH)*": "Ti to 1 N and 4 Ti; N to 1 Ti (×2)", "Ti(NH)*": "Ti to 1 N and 4 Ti; N to 1 Ti", "N(CH3)2*": "N to 1 Ti"}, "along_the_path": {"before": {"eV_against_the_top_on_the_structures_mesh": -0.02, "parting_Ti1–C7_Å": 2.66, "bonded": "Ti to 1 N and 3 Ti; N to 1 Ti (×2)"}, "top": {"eV_against_the_top_on_the_structures_mesh": 0.0, "parting_Ti1–C7_Å": 3.06, "bonded": "Ti to 1 N and 4 Ti; N to 1 Ti (×2)"}, "after": {"eV_against_the_top_on_the_structures_mesh": -0.09, "parting_Ti1–C7_Å": 4.03, "bonded": "Ti to 1 N and 4 Ti; N to 1 Ti (×2)"}}, "at_the_top": {"bonds_to_the_slab_Å": {"Ti1–N(s)": [1.92], "Ti1–Ti(s)": [2.71, 2.87, 3.03, 3.31], "N6–Ti(s)": [2.03], "N11–Ti(s)": [2.07]}, "own_bonds_Å": {"C2–N6": 1.45, "N6–C7": 1.43, "C7–H8": 1.15, "Ti1–N11": 1.82}, "bader_charge_e": -0.42, "bader_charges_e": {"Ti1": 1.17, "C2": 0.36, "N6": -1.08, "C7": 0.34, "N11": -1.34}, "work_function_eV": {"clean": 3.17, "with_it": 3.1}, "d_band_centre_of_the_bonded_atoms_when_clean_eV": 0.79, "largest_move_of_a_slab_atom_Å": 0.28, "wavenumbers_cm-1": "21i 67 87 115 142 162 171 243 269 280 287 297 303 368 500 507 711 929 1042 1059 1086 1149 1192 1349 1372 1393 1411 1420 1430 2463 2688 2807 2877 2883 2939 3421", "structure_Å": "Ti1 0.00 0.00 1.90; C2 -2.22 -4.71 2.98; H3 -3.22 -4.22 3.11; H4 -2.41 -5.69 2.52; H5 -1.80 -4.89 3.99; N6 -1.32 -3.93 2.15; C7 -0.79 -2.80 2.84; H8 -1.48 -1.88 2.80; H9 0.18 -2.48 2.38; H10 -0.61 -2.99 3.92; N11 1.66 0.72 2.11; H12 2.35 0.93 2.83; Ti(s) 0.39 -1.74 -0.15; Ti(s) -0.53 2.58 -0.10; Ti(s) 2.04 0.87 0.08; Ti(s) -2.24 0.04 -0.14; N(s) -0.10 0.41 0.03; Ti(s) -1.34 -4.11 0.13"}}, "run_times": ["a search for a fragment's poses with the learned potential PET-MAD (108 atoms): 727 s on 16 vCPUs (Intel Xeon).", "a search for a step's saddles with the learned potential PET-MAD (108 atoms): 2,315 s on 16 vCPUs (AMD EPYC).", "rev-vdW-DF2 search for a saddle and its ends in our DFT code, with the learned potential PET-MAD choosing the steps, 2 runs (108 atoms): 324 to 844 s each on 16 vCPUs (AMD EPYC).", "rev-vdW-DF2 relaxation of a slab in our DFT code (96 atoms): 72 s on 16 vCPUs (Intel Xeon).", "rev-vdW-DF2 single point on a slab in our DFT code, with a search for lower electronic states, 3 runs (96 to 108 atoms): 50 to 370 s each on 16 vCPUs (AMD EPYC, Intel Xeon).", "r²SCAN+rVV10 single point on a slab in our DFT code, with a search for lower electronic states, 2 runs (96 to 108 atoms): 131 to 180 s each on 16 vCPUs (AMD EPYC).", "optB88-vdW single point on a slab in our DFT code, with a search for lower electronic states, 2 runs (96 to 108 atoms): 93 to 105 s each on 16 vCPUs (AMD EPYC, Intel Xeon).", "RPBE single point on a slab in our DFT code, with a search for lower electronic states, 2 runs (96 to 108 atoms): 47 to 91 s each on 16 vCPUs (Intel Xeon).", "searches for saddles and their ends with a learned potential, and not DFT (108 atoms): 34 s on one shared H100.", "rev-vdW-DF2 force constants of an adsorbate by finite differences in our DFT code, 2 runs (108 atoms): 559 to 1,058 s each on 16 vCPUs (AMD EPYC, Intel Xeon)."]}